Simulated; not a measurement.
{"formula": "RuGa2", "space_group": "Fddd", "property": "relaxed structure and ground state", "method": {"name": "r²SCAN+D3", "program": "dft", "in_general": "The crystal is relaxed with density functional theory in a plane-wave PAW code, using r²SCAN+D3, with spin. That is r²SCAN, a meta-GGA functional, with the D3(BJ) correction for dispersion forces. DFT starts from a learned potential's guess (PET-MAD or PET-OMat) where that lies near the starting structure, and from the starting structure too where the guess goes far. A few collinear magnetic orders are tried wherever a moment survives, and the relaxation keeps the starting symmetry unless such an order lowers it. All this is at 0 K, for perfectly ordered crystals, without zero-point energy, spin–orbit coupling or a Hubbard U. D3 adds an attraction between pairs of atoms, whose strength goes by their elements and their numbers of neighbours. It is used with Becke–Johnson damping and without its three-body term. D4 has one, but its pair terms differ too, since they depend on charges and have other fitted numbers. In the binding between layers, chains or molecules, that difference outweighed the triples in about half of 38 crystals that we compared. For some elements the pairs' strength can change abruptly with the number of neighbours, which put steps of up to 75 meV per atom in the energies of their measured crystals as we scaled the cells. Such steps turned up with Cr, Mn, Fe, Co, Ni, Ge, Mo, Tc, Ru, Pd, In, Sn, W, Re, Tl and Pb, though seldom with some of them."}, "notes": ["The dispersion term of r²SCAN+D3 can change abruptly with an atom's number of neighbours. As we scaled measured crystals' cells, this put steps of up to 7 meV per atom in the energies of some with Ru. We didn't check this crystal or its elements' references for such a step. One could make its cell and energy wrong."], "structure": {"origin_choice": 2, "cell": {"a": 4.703, "b": 8.134, "c": 8.655}, "sites": [["Ru", "8a", 0.125, 0.125, 0.125], ["Ga", "16f", 0.125, 0.4558, 0.125]], "relaxed_in": "r²SCAN+D3", "starting_structure": "a calculated one from the Materials Project", "before_relaxation": {"space_group": "Fddd", "origin_choice": 2, "cell": {"a": 4.727, "b": 8.189, "c": 8.69}, "sites": [["Ru", "8a", 0.125, 0.125, 0.125], ["Ga", "16f", 0.125, 0.4559, 0.125]]}}, "values": {"volume_Å3_per_atom": 13.79, "density_g_per_cm3": 9.65, "formation_energy_eV_per_atom": -0.468, "band_gap_eV": 0.27, "least_direct_gap_eV": 1.16, "magnetic_order": "none"}, "notes_on_the_results": {"notes": ["Relaxed RuGa₂: space group Fddd, 6 atoms in the primitive cell, 13.79 Å³ per atom, 9.65 g/cm³", "Neighbours: Ru has 10 Ga (4 at 2.55, 2 at 2.69 and 4 at 2.72 Å) and 4 Ru at 3.19 Å. Ga has 5 Ru (2 at 2.55, 1 at 2.69 and 2 at 2.72 Å) and 5 Ga (2 at 2.57, 2 at 2.69 and 1 at 2.75 Å).", "Formation energy: −0.468 eV per atom, from hcp Ru (space group P6_3/mmc) and α-Ga (space group Cmce).", "Magnetism: no moments survive from a start with parallel spins.", "Band gap (r²SCAN+D3): 0.27 eV, indirect, from Γ to a point near k = (0.67, 0, 0). The least direct gap is 1.16 eV, at a point near k = (0, 0, 0.56). Here k is in the reciprocal axes of the conventional cell."]}, "run_times": {"this_calculation": ["r²SCAN+D3 single point, 4 runs (6 atoms): from 4 s (135 k-points, spin-polarised, light settings) to 6 s (5×5×5 k-mesh, spin-polarised) on 4 vCPUs (AMD EPYC), summing to 19 s.", "r²SCAN+D3 relaxation (6 atoms, 6×6×6 k-mesh, 6 steps): 8 s on 4 vCPUs (AMD EPYC).", "r²SCAN+D3 single point with band energies, 3 runs (6 atoms, 256 k-points): from 4 s (bands at 11 k-points) to 9 s (bands at 259 k-points) on 4 vCPUs (AMD EPYC), summing to 18 s.", "s-dftd3, D3 dispersion energies at several volumes (6 atoms): 1 s on 4 vCPUs (Intel Xeon).", "Together these used 3.1 vCPU-minutes."]}}